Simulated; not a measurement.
{"formula": "BaLaS2", "space_group": "R-3m", "property": "Bader charges", "method": {"name": "r²SCAN+rVV10, with Bader's analysis of the density", "program": "our DFT code", "known_error": "In our tests on over 100 crystals, our DFT code's and VASP's mean charges of an element differed by 0.01 e in the median, and by about 0.3 e at most, in perchlorates, where our DFT code's match a calculation with all the electrons."}, "notes": ["A Bader charge is not an oxidation state: in a salt it's usually smaller, and in an alloy it also counts how the atoms share the space.", "Our own script averages the atoms' charges, and gives any maximum of the density on a bond between two like atoms of a non-metal or metalloid to those atoms.", "Electrons between the atoms, as in an electride, count as an atom's unless the density has a maximum there."], "structure": {"cell": {"a": 4.273, "c": 21.493}, "sites": [["Ba", "3a", 0, 0, 0], ["La", "3b", 0, 0, 0.5], ["S", "6c", 0, 0, 0.242]], "relaxed_in": "r²SCAN+rVV10", "starting_structure": "a calculated one from the Alexandria database"}, "values": {"mean_charges_e": {"Ba": 1.29, "La": 1.72, "S": -1.51}, "mean_basin_volumes_Å3": {"Ba": 27.4, "La": 22.8, "S": 31.5}}, "ground_state": {"method": "r²SCAN+rVV10", "program": "our DFT code", "energy_above_hull_meV_per_atom": 27, "magnetic_order": "none"}, "run_times": {"this_property": ["Our DFT code, r²SCAN+rVV10 single point with Bader charges (4 atoms, 2,048 k-points): 18 s on 4 vCPUs (AMD EPYC)."]}}